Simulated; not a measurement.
{"material": "amorphous Mg₁O₀.₈₆N₀.₁ on monolayer WS₂", "family": "amorphous insulators on monolayer channels", "design": {"channel": "WS2", "host": "Mg", "guest": null, "share": 0.2, "nitrogen": 0.1}, "what": "one periodic stack of amorphous Mg₁O₀.₈₆N₀.₁ and monolayer WS₂, with two interfaces", "formula": "Mg76W12H8N8O68S24", "method": "A stack is periodic, with one perfect trigonal prismatic sheet of 12 formula units between the two faces of a film of the insulator. The film was melted and quenched alone by the learned potential PET-MAD, with every mass set to 25 u, and four hydrogens on each face, which extra anions balance (two H₂O in an oxide). Restraints kept it within 21 Å, the anions apart, and each hydrogen on an anion near its face. That potential, with D3's dispersion, laid the sheet on the film and set the stack's height. Then r²SCAN+rVV10 relaxed its atoms for up to about eight steps at Γ, and r²SCAN at one other k-point lined up the sheet and the film's middle by the potentials at their atoms. The insulator's edges are medians over 6 cells of the glass alone, which PET-MAD quenched and r²SCAN relaxed. They are from PBE0 with 1/ε∞ of exact exchange, in one snapshot of PET-MAD's zero-point and 300 K vibrations. The sheet is cut from the 2H crystal, as r²SCAN+rVV10 relaxes that. Its edges are the free sheet's in HSE06, each moved as spin–orbit coupling moves r²SCAN's. The code is our DFT code, but for the crystal, the spin–orbit shifts and the glass's ε∞, which are VASP's.", "check_against_measurements": {"summary": "This method failed its check, against 20 barriers for holes by photoemission on MoS₂ and WS₂ of one or more layers. A change of insulator was 1.31 eV off (root mean square), where 0.5 was allowed and predicting no change gives 1.28. The values were 1.0 eV off, and the worst, one each of TiO₂ and ZnO, 2.5 eV. Three changes of channel on silica were 0.95 eV off, against 0.57. Six conduction edges by internal photoemission were from 0.4 eV too low to 1.4 eV too high. These figures are from before hydrogen was tethered to the anions in the melt. The channel's gap, which the barrier for electrons subtracts, is unchecked, as are the density, the permittivity and the bonds.", "properties": {}}, "caveats": ["The barriers rest on the dipoles of the film's faces, which the potential and the assumed amount of hydrogen set, and the standard errors leave that out. The potential feels no long-range field, and nothing keeps a film unpolarised. So a stack's barriers are for the film's middle, between faces whose own can differ by 2 eV. An insulator that is grown on a sheet may meet it quite differently, and its screening of the sheet's gap isn't included.", "A stack has a gap if r²SCAN gives it over 0.3 eV at its one k-point. The others are averaged in, and the mean is unsound if they are the majority.", "By our own rule, a cell is partly crystallised if its cations' strongest Bragg peak is over half a perfect crystal's. Glassy ones have 0.15 to 0.4 of it, and some lie between.", "The hybrid's gaps of these glasses can miss those of real films by about 2 eV either way. Silica's is 9.9 eV against a measured 8.9 (Afanas'ev and Stesmans, 2000).", "The quick quench leaves defects in some films, such as molecules of water, or silicon with under four anions."], "this_stack": {"electron_barrier_ev": 1.936, "hole_barrier_ev": 0.16, "r2scan_gap_at_one_k_point_ev": 0.593}, "mean_of_all_stacks": {"electron_barrier_ev": 2.098, "hole_barrier_ev": -0.003, "percent_with_a_gap": 56.25}, "partly_crystallised": false, "strongest_bragg_peak_of_the_cations": 0.164, "closest_pair_across_without_hydrogen": {"atoms": "S–O", "angstrom": 2.85}, "hydrogens_on_no_anion": 0, "oxygens_with_two_or_more_hydrogens": 0, "quench_ps": 15.6, "structure_from_learned_potential": {"lattice_angstrom": [[10.97, 0.0, 0.0], [-5.485, 9.5, 0.0], [0.0, 0.0, 26.58]], "sites_fractional": [["W", 0.1907, 0.6783, 0.0539], ["S", 0.8566, 0.3453, 0.9931], ["S", 0.8561, 0.3477, 0.1099], ["W", 0.3591, 0.0121, 0.0537], ["S", 0.0261, 0.6795, 0.9939], ["S", 0.0221, 0.6778, 0.1117], ["W", 0.1926, 0.1789, 0.052], ["S", 0.8577, 0.845, 0.9939], ["S", 0.8582, 0.8458, 0.1114], ["W", 0.3569, 0.5119, 0.0533], ["S", 0.0226, 0.1803, 0.9949], ["S", 0.0247, 0.1785, 0.1089], ["W", 0.524, 0.8452, 0.0542], ["S", 0.1917, 0.5138, 0.9944], ["S", 0.1893, 0.5104, 0.1125], ["W", 0.5233, 0.3456, 0.0526], ["S", 0.1927, 0.0104, 0.9945], ["S", 0.1913, 0.0121, 0.1109], ["W", 0.6906, 0.6791, 0.0528], ["S", 0.3571, 0.3462, 0.9936], ["S", 0.3559, 0.3442, 0.1116], ["W", 0.8555, 0.0104, 0.0526], ["S", 0.5235, 0.6794, 0.9947], ["S", 0.5248, 0.6781, 0.1123], ["W", 0.69, 0.1789, 0.0526], ["S", 0.358, 0.8449, 0.9951], ["S", 0.3569, 0.8449, 0.1136], ["W", 0.8568, 0.5128, 0.0518], ["S", 0.5231, 0.1782, 0.9941], ["S", 0.525, 0.181, 0.112], ["W", 0.0241, 0.8446, 0.0528], ["S", 0.6894, 0.5124, 0.9935], ["S", 0.6908, 0.5124, 0.1112], ["W", 0.0238, 0.348, 0.0525], ["S", 0.6889, 0.0106, 0.9943], ["S", 0.6922, 0.0144, 0.1122], ["O", 0.8433, 0.1589, 0.8317], ["Mg", 0.6683, 0.8085, 0.5281], ["Mg", 0.0294, 0.561, 0.5063], ["Mg", 0.6719, 0.981, 0.8401], ["Mg", 0.8249, 0.7822, 0.4558], ["Mg", 0.2737, 0.7979, 0.7336], ["Mg", 0.0663, 0.7114, 0.832], ["Mg", 0.7514, 0.6265, 0.3319], ["O", 0.2011, 0.7688, 0.6571], ["O", 0.8302, 0.3744, 0.5009], ["Mg", 0.9953, 0.0235, 0.6663], ["Mg", 0.1825, 0.3376, 0.5945], ["O", 0.9709, 0.9404, 0.4155], ["Mg", 0.0281, 0.7443, 0.6876], ["O", 0.8805, 0.688, 0.8418], ["Mg", 0.3533, 0.5557, 0.695], ["Mg", 0.8736, 0.0167, 0.3666], ["O", 0.1874, 0.8929, 0.3947], ["O", 0.9386, 0.3133, 0.7378], ["O", 0.4468, 0.4342, 0.6898], ["O", 0.7082, 0.3094, 0.4045], ["O", 0.0733, 0.3998, 0.4282], ["O", 0.9836, 0.4204, 0.324], ["Mg", 0.8311, 0.3242, 0.8143], ["Mg", 0.719, 0.0686, 0.2205], ["Mg", 0.7702, 0.5102, 0.532], ["Mg", 0.6885, 0.6445, 0.8407], ["Mg", 0.5779, 0.7226, 0.3854], ["O", 0.808, 0.9437, 0.2272], ["Mg", 0.8645, 0.5914, 0.7723], ["O", 0.3537, 0.2196, 0.39], ["Mg", 0.512, 0.5344, 0.6208], ["O", 0.1118, 0.1997, 0.7], ["O", 0.3861, 0.0229, 0.2451], ["O", 0.3851, 0.9998, 0.7522], ["Mg", 0.8692, 0.2899, 0.4406], ["O", 0.5009, 0.6449, 0.5582], ["N", 0.6754, 0.3515, 0.7773], ["O", 0.8867, 0.5497, 0.6966], ["O", 0.8923, 0.2285, 0.6179], ["O", 0.6643, 0.2793, 0.6592], ["Mg", 0.1871, 0.9954, 0.7832], ["Mg", 0.2312, 0.2062, 0.3253], ["Mg", 0.6137, 0.2408, 0.494], ["O", 0.4969, 0.5258, 0.8137], ["O", 0.1511, 0.9933, 0.3005], ["O", 0.1938, 0.4694, 0.6463], ["Mg", 0.8006, 0.4832, 0.6331], ["Mg", 0.0044, 0.8885, 0.5761], ["Mg", 0.5131, 0.8144, 0.6106], ["Mg", 0.4676, 0.684, 0.7924], ["N", 0.709, 0.193, 0.2806], ["Mg", 0.6785, 0.8248, 0.2824], ["N", 0.0223, 0.1632, 0.3209], ["Mg", 0.2602, 0.0925, 0.2357], ["Mg", 0.3101, 0.9373, 0.6157], ["O", 0.3753, 0.8234, 0.5631], ["Mg", 0.145, 0.3362, 0.4854], ["O", 0.9492, 0.5395, 0.5797], ["O", 0.9872, 0.5182, 0.8133], ["Mg", 0.7971, 0.8739, 0.7763], ["Mg", 0.2893, 0.9364, 0.3131], ["O", 0.9429, 0.655, 0.3585], ["O", 0.3016, 0.4327, 0.3499], ["O", 0.6535, 0.8079, 0.4556], ["O", 0.5545, 0.7124, 0.6626], ["O", 0.6303, 0.5744, 0.3962], ["Mg", 0.3057, 0.2332, 0.7004], ["O", 0.7351, 0.6712, 0.7506], ["Mg", 0.9216, 0.252, 0.2819], ["Mg", 0.4144, 0.4164, 0.4097], ["Mg", 0.7538, 0.7535, 0.6827], ["Mg", 0.0103, 0.1685, 0.8563], ["O", 0.5425, 0.6415, 0.3054], ["O", 0.4514, 0.0061, 0.355], ["N", 0.5273, 0.0511, 0.8579], ["O", 0.3928, 0.7178, 0.385], ["Mg", 0.929, 0.3397, 0.5568], ["O", 0.0004, 0.0114, 0.7967], ["O", 0.591, 0.4087, 0.4887], ["O", 0.8487, 0.8307, 0.3147], ["O", 0.3469, 0.4896, 0.469], ["Mg", 0.2541, 0.5722, 0.426], ["O", 0.8172, 0.9527, 0.7039], ["O", 0.6686, 0.915, 0.3543], ["Mg", 0.4964, 0.1648, 0.7982], ["O", 0.6568, 0.4938, 0.5943], ["O", 0.7435, 0.8408, 0.8524], ["Mg", 0.4838, 0.4466, 0.3007], ["Mg", 0.7886, 0.3516, 0.7176], ["Mg", 0.374, 0.8472, 0.2311], ["Mg", 0.6165, 0.9007, 0.7065], ["O", 0.2471, 0.7298, 0.2875], ["O", 0.3589, 0.3364, 0.5758], ["Mg", 0.9819, 0.0026, 0.2703], ["Mg", 0.7734, 0.354, 0.3315], ["O", 0.0595, 0.0603, 0.8983], ["Mg", 0.9487, 0.8859, 0.8597], ["O", 0.9586, 0.207, 0.5169], ["Mg", 0.3624, 0.6381, 0.3176], ["Mg", 0.1908, 0.0635, 0.4252], ["O", 0.6779, 0.9611, 0.5704], ["O", 0.3582, 0.1239, 0.6504], ["O", 0.5341, 0.9727, 0.6578], ["Mg", 0.5014, 0.1633, 0.3975], ["O", 0.0666, 0.1008, 0.5967], ["N", 0.2028, 0.6998, 0.468], ["Mg", 0.0179, 0.8666, 0.352], ["N", 0.9193, 0.2432, 0.2068], ["Mg", 0.6424, 0.9731, 0.4256], ["Mg", 0.2835, 0.8791, 0.5078], ["Mg", 0.994, 0.1717, 0.7622], ["Mg", 0.5741, 0.4635, 0.7515], ["O", 0.0897, 0.0574, 0.2072], ["O", 0.8737, 0.8897, 0.5247], ["Mg", 0.0895, 0.342, 0.3599], ["Mg", 0.3303, 0.6398, 0.5232], ["O", 0.5541, 0.8883, 0.2515], ["O", 0.9371, 0.825, 0.6454], ["O", 0.1716, 0.9076, 0.8527], ["O", 0.1996, 0.9492, 0.5555], ["N", 0.2969, 0.6302, 0.753], ["Mg", 0.6842, 0.1361, 0.6198], ["Mg", 0.1137, 0.4725, 0.7792], ["N", 0.4921, 0.0261, 0.4634], ["Mg", 0.1369, 0.5983, 0.6157], ["O", 0.8399, 0.108, 0.4251], ["Mg", 0.9533, 0.0614, 0.4716], ["Mg", 0.2266, 0.1398, 0.55], ["Mg", 0.0496, 0.7121, 0.4241], ["Mg", 0.0234, 0.3097, 0.6757], ["O", 0.147, 0.4736, 0.5462], ["Mg", 0.3521, 0.865, 0.4098], ["Mg", 0.057, 0.6124, 0.3126], ["Mg", 0.5914, 0.0078, 0.3131], ["O", 0.3376, 0.2095, 0.7754], ["O", 0.1356, 0.3217, 0.813], ["O", 0.6591, 0.4344, 0.3041], ["Mg", 0.5133, 0.2773, 0.6086], ["Mg", 0.546, 0.9958, 0.5331], ["Mg", 0.5455, 0.2302, 0.2674], ["Mg", 0.4673, 0.4669, 0.5199], ["Mg", 0.8868, 0.074, 0.571], ["O", 0.5762, 0.1692, 0.5643], ["O", 0.3786, 0.2663, 0.271], ["O", 0.8839, 0.6394, 0.472], ["O", 0.1682, 0.1635, 0.4822], ["Mg", 0.3192, 0.3521, 0.8108], ["O", 0.0905, 0.7901, 0.7581], ["O", 0.6087, 0.874, 0.7768], ["Mg", 0.7221, 0.4843, 0.4301], ["Mg", 0.4912, 0.1056, 0.6945], ["H", 0.0687, 0.101, 0.1801], ["H", 0.0007, 0.2419, 0.1897], ["H", 0.8272, 0.911, 0.1963], ["H", 0.9199, 0.3296, 0.1931], ["H", 0.2103, 0.9603, 0.8829], ["H", 0.4272, 0.9681, 0.8611], ["H", 0.0752, 0.0719, 0.9336], ["H", 0.5476, 0.0969, 0.8926]]}, "structure_after_r2scan": {"lattice_angstrom": [[10.97, 0.0, 0.0], [-5.485, 9.5, 0.0], [0.0, 0.0, 26.58]], "sites_fractional": [["W", 0.2172, 0.7278, 0.0392], ["S", 0.8843, 0.3947, 0.9796], ["S", 0.8833, 0.3958, 0.0981], ["W", 0.3861, 0.0611, 0.0391], ["S", 0.0512, 0.7282, 0.9796], ["S", 0.0501, 0.7277, 0.098], ["W", 0.2184, 0.2282, 0.0384], ["S", 0.883, 0.893, 0.9801], ["S", 0.8838, 0.8938, 0.0979], ["W", 0.3841, 0.561, 0.0389], ["S", 0.0498, 0.2309, 0.9806], ["S", 0.0519, 0.2279, 0.0971], ["W", 0.551, 0.8938, 0.0389], ["S", 0.2171, 0.5615, 0.98], ["S", 0.2183, 0.5621, 0.0985], ["W", 0.5512, 0.3946, 0.0387], ["S", 0.2199, 0.0607, 0.9806], ["S", 0.2191, 0.0616, 0.0976], ["W", 0.7169, 0.7274, 0.0389], ["S", 0.3845, 0.3948, 0.9794], ["S", 0.3843, 0.3941, 0.0978], ["W", 0.8835, 0.0602, 0.0388], ["S", 0.5505, 0.7274, 0.9795], ["S", 0.5507, 0.7273, 0.0981], ["W", 0.7183, 0.2279, 0.039], ["S", 0.3841, 0.8934, 0.98], ["S", 0.3845, 0.894, 0.0984], ["W", 0.8838, 0.5614, 0.0384], ["S", 0.5521, 0.2282, 0.9798], ["S", 0.5518, 0.2284, 0.0981], ["W", 0.0507, 0.8945, 0.0389], ["S", 0.7171, 0.5613, 0.9793], ["S", 0.7174, 0.561, 0.0978], ["W", 0.0505, 0.3963, 0.0396], ["S", 0.7175, 0.0605, 0.9796], ["S", 0.717, 0.0605, 0.098], ["O", 0.8162, 0.1709, 0.8604], ["Mg", 0.6642, 0.7952, 0.5317], ["Mg", 0.0246, 0.5553, 0.5111], ["Mg", 0.6682, 0.9785, 0.8438], ["Mg", 0.8202, 0.7724, 0.4589], ["Mg", 0.2628, 0.7784, 0.7369], ["Mg", 0.0589, 0.702, 0.8362], ["Mg", 0.7407, 0.6152, 0.3338], ["O", 0.1916, 0.7467, 0.6604], ["O", 0.8293, 0.3635, 0.502], ["Mg", 0.9852, 0.9993, 0.6722], ["Mg", 0.1577, 0.3155, 0.5942], ["O", 0.9658, 0.9307, 0.4174], ["Mg", 0.0178, 0.7192, 0.6911], ["O", 0.8752, 0.6825, 0.8467], ["Mg", 0.341, 0.5357, 0.6994], ["Mg", 0.8749, 0.02, 0.3716], ["O", 0.1832, 0.8826, 0.3936], ["O", 0.9379, 0.2894, 0.7452], ["O", 0.4396, 0.4174, 0.6951], ["O", 0.7065, 0.305, 0.4046], ["O", 0.072, 0.3879, 0.4279], ["O", 0.9799, 0.4147, 0.3226], ["Mg", 0.8053, 0.3288, 0.834], ["Mg", 0.7046, 0.0589, 0.2235], ["Mg", 0.7635, 0.4966, 0.5385], ["Mg", 0.6862, 0.6448, 0.842], ["Mg", 0.5768, 0.7177, 0.3894], ["O", 0.803, 0.9436, 0.2271], ["Mg", 0.8565, 0.5806, 0.7766], ["O", 0.3494, 0.2107, 0.3907], ["Mg", 0.492, 0.5082, 0.6236], ["O", 0.1081, 0.1807, 0.7031], ["O", 0.3811, 0.0156, 0.2476], ["O", 0.368, 0.9851, 0.7553], ["Mg", 0.867, 0.2888, 0.439], ["O", 0.4958, 0.6312, 0.5608], ["N", 0.6658, 0.3434, 0.7863], ["O", 0.8786, 0.5251, 0.7039], ["O", 0.8897, 0.2164, 0.6219], ["O", 0.6578, 0.2548, 0.6685], ["Mg", 0.1802, 0.9775, 0.7831], ["Mg", 0.2254, 0.2001, 0.3263], ["Mg", 0.6129, 0.2309, 0.4986], ["O", 0.4905, 0.5208, 0.8196], ["O", 0.1437, 0.986, 0.3021], ["O", 0.1843, 0.4475, 0.6498], ["Mg", 0.7895, 0.4565, 0.6406], ["Mg", 0.9972, 0.8702, 0.5807], ["Mg", 0.5049, 0.7946, 0.6127], ["Mg", 0.4576, 0.6766, 0.7971], ["N", 0.7048, 0.1862, 0.2815], ["Mg", 0.6774, 0.8165, 0.2836], ["N", 0.0148, 0.1573, 0.3205], ["Mg", 0.2509, 0.079, 0.2385], ["Mg", 0.302, 0.9162, 0.6196], ["O", 0.3741, 0.8145, 0.5651], ["Mg", 0.1442, 0.325, 0.4859], ["O", 0.9335, 0.5206, 0.5848], ["O", 0.9782, 0.5052, 0.8228], ["Mg", 0.7891, 0.8646, 0.7748], ["Mg", 0.2823, 0.9321, 0.32], ["O", 0.9329, 0.6432, 0.3625], ["O", 0.2994, 0.4215, 0.3482], ["O", 0.65, 0.8003, 0.4593], ["O", 0.5369, 0.6885, 0.6657], ["O", 0.6261, 0.5663, 0.3997], ["Mg", 0.3012, 0.2173, 0.7031], ["O", 0.725, 0.6572, 0.7549], ["Mg", 0.9176, 0.2472, 0.2795], ["Mg", 0.41, 0.4094, 0.4102], ["Mg", 0.7385, 0.7274, 0.6843], ["Mg", 0.9979, 0.2067, 0.8745], ["O", 0.5421, 0.6349, 0.3082], ["O", 0.4512, 0.0016, 0.3579], ["N", 0.5059, 0.0282, 0.8589], ["O", 0.3893, 0.7071, 0.3882], ["Mg", 0.9194, 0.3251, 0.5594], ["O", 0.9935, 0.9839, 0.7896], ["O", 0.5884, 0.3978, 0.4934], ["O", 0.8449, 0.8168, 0.3126], ["O", 0.3415, 0.4792, 0.4706], ["Mg", 0.2474, 0.5656, 0.4298], ["O", 0.7974, 0.9259, 0.7014], ["O", 0.6714, 0.9109, 0.3585], ["Mg", 0.4823, 0.1528, 0.8015], ["O", 0.6453, 0.4705, 0.6017], ["O", 0.7447, 0.8437, 0.8539], ["Mg", 0.4741, 0.4378, 0.3007], ["Mg", 0.7827, 0.3281, 0.729], ["Mg", 0.3701, 0.8404, 0.2401], ["Mg", 0.5998, 0.874, 0.7081], ["O", 0.244, 0.7229, 0.2934], ["O", 0.3433, 0.3239, 0.5781], ["Mg", 0.9751, 0.9928, 0.2719], ["Mg", 0.7696, 0.3502, 0.3317], ["O", 0.0457, 0.0693, 0.8961], ["Mg", 0.9485, 0.89, 0.8576], ["O", 0.9784, 0.2018, 0.527], ["Mg", 0.3609, 0.6296, 0.321], ["Mg", 0.1873, 0.0535, 0.4261], ["O", 0.6743, 0.9473, 0.5747], ["O", 0.3534, 0.1072, 0.6531], ["O", 0.5198, 0.9503, 0.6603], ["Mg", 0.4996, 0.1571, 0.4013], ["O", 0.0568, 0.0739, 0.6026], ["N", 0.197, 0.693, 0.4702], ["Mg", 0.0078, 0.8546, 0.3534], ["N", 0.8969, 0.2303, 0.201], ["Mg", 0.6424, 0.9673, 0.431], ["Mg", 0.282, 0.8706, 0.511], ["Mg", 0.0232, 0.1672, 0.7691], ["Mg", 0.5648, 0.4507, 0.7569], ["O", 0.0811, 0.0374, 0.2045], ["O", 0.8699, 0.8771, 0.5281], ["Mg", 0.0892, 0.34, 0.3584], ["Mg", 0.3259, 0.6303, 0.5265], ["O", 0.5511, 0.8799, 0.2555], ["O", 0.9264, 0.799, 0.6495], ["O", 0.1587, 0.9008, 0.8564], ["O", 0.1936, 0.9331, 0.5595], ["N", 0.2849, 0.6116, 0.7579], ["Mg", 0.6815, 0.1174, 0.626], ["Mg", 0.0977, 0.4567, 0.785], ["N", 0.4905, 0.0194, 0.4672], ["Mg", 0.1259, 0.5749, 0.6188], ["O", 0.8398, 0.1028, 0.433], ["Mg", 0.9536, 0.0515, 0.4779], ["Mg", 0.2177, 0.1236, 0.5542], ["Mg", 0.0449, 0.7072, 0.4278], ["Mg", 0.016, 0.2885, 0.6809], ["O", 0.1401, 0.4742, 0.55], ["Mg", 0.3496, 0.8566, 0.4128], ["Mg", 0.0549, 0.6088, 0.3182], ["Mg", 0.5934, 0.0031, 0.3178], ["O", 0.3262, 0.1993, 0.7809], ["O", 0.1289, 0.3126, 0.8225], ["O", 0.6483, 0.4235, 0.3049], ["Mg", 0.5114, 0.2589, 0.6138], ["Mg", 0.5447, 0.9865, 0.5377], ["Mg", 0.5372, 0.2208, 0.2704], ["Mg", 0.4572, 0.4513, 0.5221], ["Mg", 0.8826, 0.0576, 0.5771], ["O", 0.5859, 0.1636, 0.5691], ["O", 0.369, 0.2577, 0.2701], ["O", 0.8795, 0.6303, 0.4763], ["O", 0.1685, 0.1501, 0.4843], ["Mg", 0.3148, 0.3458, 0.8171], ["O", 0.0801, 0.7672, 0.7621], ["O", 0.6019, 0.8671, 0.7796], ["Mg", 0.719, 0.4766, 0.4342], ["Mg", 0.4816, 0.0831, 0.6978], ["H", 0.0763, 0.1041, 0.1825], ["H", 0.9721, 0.2283, 0.1793], ["H", 0.8497, 0.9372, 0.1975], ["H", 0.8948, 0.3185, 0.1903], ["H", 0.2231, 0.9488, 0.8834], ["H", 0.4076, 0.9422, 0.8607], ["H", 0.141, 0.0957, 0.9047], ["H", 0.5269, 0.0699, 0.8942]]}, "definitions": "The barrier for holes is the channel's valence edge less the insulator's, and that for electrons is the insulator's conduction edge less the channel's. By our own rule, the glass's valence edge passes over one filled level for every 20 anions, which in oxides usually puts it 0.2 to 0.7 eV under the highest, and with nitrogen can put it further. Its conduction edge passes over up to as many empty levels that are spread over fewer than ten atoms.", "run_times": ["r²SCAN and HSE06 on the channel in our DFT code, 2 runs (3 to 12 atoms): 22 to 28 s each on 16 vCPUs (AMD EPYC, Intel Xeon).", "melt, quench and vibrations of the glass with PET-MAD, 6 runs (133 atoms): 2,557 to 3,021 s each on 4 vCPUs (AMD EPYC).", "r²SCAN relaxation of the glass in our DFT code, 6 runs (133 atoms): 213 to 528 s each on 16 vCPUs (AMD EPYC).", "levels of the glass in our DFT code, once with HSE06 and twice with dielectric-dependent PBE0, 6 runs (133 atoms): 305 to 602 s each on 16 vCPUs (AMD EPYC).", "melt and quench of the film with PET-MAD, 16 runs (160 atoms): 2,472 to 3,070 s each on 4 vCPUs (AMD EPYC).", "relaxation of the sheet on the film with PET-MAD and D3, 16 runs (196 atoms): 416 to 879 s each on 4 vCPUs (AMD EPYC).", "r²SCAN+rVV10 relaxation of the stack in our DFT code, 16 runs (196 atoms): 78 to 167 s each on 16 vCPUs (AMD EPYC, Intel Xeon)."]}